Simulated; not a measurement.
{"formula": "LaCo2SnN", "space_group": "Cmcm", "property": "Mössbauer parameters", "of": {"nucleus": "119Sn"}, "method": {"name": "r²SCAN", "program": "dft", "known_error": "In our tests its isomer shifts missed 27 measured ones by 0.12 mm/s on average, and its splittings were typically a quarter off, and too large for tin(II)."}, "notes": ["The parameters are for atoms at rest. Velocities are for the γ ray of 23.87 keV. The splitting has the sign of eQVzz, for the excited level's tabulated quadrupole moment Q of −132 mb (Stone, IAEA, INDC(NDS)-0833, 2021).", "The hyperfine field rests on the calculated magnetic order, leaves out its orbital and dipolar parts, and isn't given as a value. At Sb in Pd₂MnSb it was 15% too large (Phys. Rev. C 13, OSTI 7362589).", "The isomer shift is against CaSnO₃ or SnO₂, from the density at the nucleus by a straight line that is fitted to the measured shifts of 27 sites. How well it ranks similar crystals hasn't been tested.", "Spin–orbit coupling is left out, which can move the gradients at and beside Sn. In our tests it moved some heavy elements' by next to nothing, and Bi's in Bi₂Se₃ by over half.", "The gradients are those of the magnetic state, whose order, uneven filling of the orbitals or slight distortion can give a site a gradient or an asymmetry that the structure's symmetry forbids.", "Where the asymmetry is near 1, the signs and Vzz's axis say little.", "The remaining notes are on the crystal's structure and ground state.", "r²SCAN can give a metal moments that are too large, or that the real one lacks, and can choose the wrong order.", "r²SCAN puts the magnetic metals Cr, Fe and Co too low in energy beside many of their compounds, so this crystal's energy above the hull may be too high."], "structure": {"cell": {"a": 4.048, "b": 11.722, "c": 6.971}, "sites": [["La", "4c", 0, 0.4464, 0.25], ["Co", "8f", 0, 0.1462, 0.0587], ["Sn", "4c", 0, 0.7263, 0.25], ["N", "4a", 0, 0, 0]], "relaxed_in": "r²SCAN", "starting_structure": "a calculated one from the Alexandria database"}, "values": {"sites": {"Sn": {"isomer_shift_mm_per_s": 1.64, "quadrupole_splitting_mm_per_s": 0.48, "Vzz_1e21_V_per_m2": -5.12, "asymmetry": 0.89, "Vzz_axis": "along a", "contact_hyperfine_field_T": null}}}, "ground_state": {"method": "r²SCAN", "program": "dft", "energy_above_hull_meV_per_atom": 105, "magnetic_order": "antiferromagnetic"}, "notes_on_the_results": {"notes": ["At Sn the calculation gives a contact hyperfine field of size 14.8 T.", "By Löwdin's projections, Sn's valence shell holds 1.41 s and 3.13 p electrons, of which the p orbital along the axis of Vzz holds 1.08 electrons, and the two across it 1.02 each on average. These counts move charge from anions to cations, so they compare only between sites with like neighbours, and to about 0.03 electron. In our tests an imbalance of under 0.2 electron followed the gradient poorly. In a few test crystals an s electron was worth about +3.6 mm/s of shift, and a p electron −0.4."]}, "run_times": {"this_property": ["r²SCAN single point with electric field gradients, 2 runs (20 atoms, spin-polarised): 53 s (270 k-points) and 1.7 min (576 k-points) on 16 vCPUs (AMD EPYC).", "r²SCAN single point (20 atoms, 336 k-points, spin-polarised): 76 s on 16 vCPUs (AMD EPYC).", "Together these used 62 vCPU-minutes."]}}